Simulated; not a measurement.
{"formula": "(VO)2(SeO3)3", "space_group": "P2_1/c", "property": "band gap", "method": {"name": "HSE06, without phonons or spin–orbit coupling, but for the values that name the coupling", "program": "dft", "known_error": "In our tests on 25 oxides of early transition metals to which it gave 2 to 4 eV, HSE06 missed the measured gap, mostly an edge of absorption, by 0.4 eV on average, and was usually too wide."}, "notes": ["HSE06's band edges were sought on its k-mesh, at points where the ground state's bands lie at or near their edges, and where its own levels pointed to a narrower gap. So a place that symmetry doesn't fix is usually taken from those bands, and is only rough.", "Coordinates of k are in the reciprocal axes of the conventional cell."], "structure": {"cell": {"a": 15.101, "b": 6.348, "c": 9.246, "beta": 93.2}, "sites": [["V", "4e", 0.0867, 0.0176, 0.3583], ["V", "4e", 0.3406, 0.5516, 0.6494], ["Se", "4e", 0.1167, 0.5093, 0.2857], ["Se", "4e", 0.2995, 0.1356, 0.4634], ["Se", "4e", 0.447, 0.645, 0.3646], ["O", "4e", 0.0394, 0.5103, 0.1387], ["O", "4e", 0.0755, 0.1841, 0.8905], ["O", "4e", 0.0847, 0.7173, 0.3859], ["O", "4e", 0.109, 0.0274, 0.1962], ["O", "4e", 0.1955, 0.0256, 0.4661], ["O", "4e", 0.2742, 0.1078, 0.0057], ["O", "4e", 0.2739, 0.7224, 0.7031], ["O", "4e", 0.3113, 0.1767, 0.283], ["O", "4e", 0.385, 0.727, 0.5065], ["O", "4e", 0.4387, 0.6121, 0.7766], ["O", "4e", 0.449, 0.1678, 0.0663]], "relaxed_in": "r²SCAN", "starting_structure": "a calculated one from the Materials Project"}, "values": {"band_gap_eV": 3.33, "gap_type": "indirect, but nearly direct", "valence_top_at": "near k = (0.49, 0.4, −0.04)", "conduction_bottom_at": "zone-boundary point k = (0.5, 0, 0)", "least_direct_gap_eV": 3.35, "least_direct_gap_at": "near k = (0.39, 0.45, −0.03)", "band_gap_with_spin_orbit_eV": 3.33}, "ground_state": {"method": "r²SCAN", "program": "dft", "energy_above_hull_meV_per_atom": 0, "band_gap_eV": 2.2, "magnetic_order": "none"}, "notes_on_the_results": {"notes": ["Spin–orbit coupling doesn't change the gap in r²SCAN on this structure, and so is taken not to change HSE06's."]}, "run_times": {"this_property": ["HSE06 single point with band energies (64 atoms, 12 k-points, bands at 9 k-points): 1.8 min on 32 vCPUs (Intel Xeon).", "r²SCAN+SOC single point with band energies (64 atoms, 12 k-points, with a search for the band edges over many further k-points): 71 s on 16 vCPUs (AMD EPYC).", "Together these used 78 vCPU-minutes.", "Of these, the runs added for a study of the band edges with spin–orbit coupling (methods run: r²SCAN+SOC) used 19 vCPU-minutes.", "A calculation may also rest on runs that weren't added for it."]}}